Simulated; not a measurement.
{"formula": "BP", "space_group": "F-43m", "property": "the electronic and static permittivities, Born charges and optical vibrations at Γ", "method": {"name": "the dielectric response, starting from the crystal as relaxed in PBE", "program": "our DFT code", "run_in": "PBE", "as_run": ["Our DFT code calculated the response to a field and the vibrations at Γ by perturbation theory in PBE, for the relaxed crystal. The k-mesh may be coarse for the vibrations. It wasn't refined further, since a small error in their forces would change the static permittivity by under 4%."], "by_quantity": ["birefringence: PBE, of the electrons alone, at long wavelengths; in size", "refractive index: PBE, of the electrons alone, at long wavelengths"], "in_general": "Perturbation theory gives the electronic permittivity and, except in most magnets, the Born charges. Where it can't take the ground state's functional, another stands in. Harmonic vibrations give the ions' part. Against measurements, r²SCAN's electronic permittivity was typically 5% off (HSE06's 2%), at worst 31% high or 66% low, and the top frequency 3%. Across 120 crystals, r²SCAN's static permittivity was typically 4% off below 20, and 21% above. Our DFT code gives the electrons' response and force constants. A repeat uses VASP. Our own scripts take slopes where runs give only forces or Berry phases, impose symmetry and sum rules, find the modes, and apply Gonze and Lee's formulas."}, "notes": ["Our DFT code calculated the response to a field and the vibrations at Γ by perturbation theory in PBE, for the relaxed crystal. The k-mesh may be coarse for the vibrations. It wasn't refined further, since a small error in their forces would change the static permittivity by under 4%."], "structure": {"cell": {"a": 4.549}, "sites": [["B", "4a", 0, 0, 0], ["P", "4c", 0.25, 0.25, 0.25]], "relaxed_in": "PBE", "starting_structure": "a measured one from the Crystallography Open Database"}, "values": {"electronic_permittivity": 9.16, "static_permittivity": 9.3, "refractive_index": 3.026, "birefringence": 0, "lowest_optical_vibration_at_Γ_in_cm⁻¹": 800, "highest_vibration_at_Γ_without_the_longitudinal_shift_in_cm⁻¹": 800, "highest_vibration_at_Γ_with_the_longitudinal_shift_in_cm⁻¹": 805}, "notes_on_the_results": {"notes": ["Electronic permittivity ε∞, with the ions held: 9.16. Well below the gap and above the vibrations, the mean gives a refractive index of 3.026.", "Born charges in e, as means over directions: B −0.49, P +0.49.", "Static permittivity, with the ions free and the cell held: 9.26. The ions' part comes from the vibration at 800 cm⁻¹, whose kinetic energy is 74% B and 26% P.", "Optical vibrations at Γ, without the longitudinal shift, in cm⁻¹: 800* (×3). Those marked * are infrared-active. With the field that a long polar wave brings, the highest frequency in any direction is 805 cm⁻¹."]}, "run_times": {"this_calculation": ["Our DFT code, PBE DFPT Γ-point phonons, permittivity and Born charges with their ground state (2 atoms, 7×7×7 k-mesh, 8×8×8 k-mesh for the field's response in a reduced basis): 9 s on 4 vCPUs (Intel Xeon)."]}}